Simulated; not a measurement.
{"material": "amorphous As₁₉Se₃₇S₃₁Te₁₃", "nominal_atomic_percent": {"As": 19.0, "S": 31.0, "Se": 37.0, "Te": 13.0}, "how_its_cells_were_made": "A learned potential (a NEP) cooled 6 melts of about 100 atoms (starting temperature 1200 K) at 0.7 K/ps, under 0.3 GPa, and another, PET-MAD, annealed them. VASP, in r²SCAN+rVV10 without spin, then relaxed each glass's atoms and volume at 0 K. The melts were cooled under a load, which was chosen to bring six trial glasses near their measured densities. So fast a quench leaves more disorder than a real glass has, and the composition may really crystallise or unmix.", "cell": "Number 4 of 6. One cell's values scatter about the glass's.", "atoms_in_the_cell": {"As": 20, "S": 32, "Se": 38, "Te": 13}, "structure": {"method": "A learned potential's quench, last relaxed in r²SCAN+rVV10 by our DFT code.", "cubic_cell_side_angstrom": 14.475, "positions_angstrom": {"As": [[4.31, 10.95, 14.28], [10.59, 11.82, 1.41], [4.71, 13.12, 11.62], [6.56, 4.93, 0.22], [0.6, 9.56, 10.14], [6.7, 8.27, 9.9], [2.76, 2.15, 6.76], [4.15, 6.41, 9.64], [8.92, 5.16, 7.86], [13.05, 14.43, 8.16], [13.35, 10.44, 2.82], [13.51, 11.28, 7.61], [2.33, 1.14, 0.1], [6.59, 2.36, 12.37], [8.93, 5.91, 11.63], [11.89, 4.27, 0.45], [13.21, 1.37, 1.27], [3.91, 6.41, 4.93], [8.23, 9.07, 3.31], [12.16, 5.8, 11.82]], "S": [[10.04, 13.63, 7.29], [7.25, 10.56, 1.92], [0.31, 6.72, 3.86], [13.14, 9.65, 4.87], [7.19, 7.33, 11.97], [8.36, 5.75, 1.4], [6.18, 6.47, 8.59], [4.5, 8.54, 10.41], [3.61, 13.36, 9.65], [11.4, 3.82, 12.68], [0.3, 13.73, 12.6], [5.29, 8.26, 4.8], [5.21, 4.78, 5.89], [1.19, 10.43, 8.12], [2.2, 8.45, 13.17], [2.38, 3.94, 8.08], [10.59, 7.16, 12.69], [12.0, 12.3, 3.13], [3.86, 0.95, 9.76], [12.97, 12.53, 9.41], [1.8, 0.61, 12.42], [7.98, 3.38, 13.86], [2.8, 7.07, 6.78], [7.91, 0.51, 12.51], [8.74, 6.61, 6.16], [3.13, 11.75, 12.58], [9.49, 1.92, 5.33], [12.22, 12.35, 14.35], [5.56, 11.93, 5.06], [10.88, 3.41, 5.41], [6.13, 11.41, 11.18], [13.96, 3.4, 0.59]], "Se": [[11.11, 4.08, 7.52], [4.81, 1.58, 7.88], [2.83, 3.5, 14.19], [10.11, 12.17, 11.5], [2.62, 7.04, 0.32], [4.35, 12.82, 1.38], [1.21, 11.21, 2.62], [9.28, 10.23, 10.54], [6.6, 11.19, 13.31], [9.88, 10.23, 8.23], [13.99, 6.14, 13.42], [0.46, 1.02, 9.18], [14.24, 3.23, 4.73], [11.9, 11.0, 12.66], [7.87, 13.31, 7.39], [0.55, 9.83, 13.79], [4.63, 7.65, 1.32], [9.21, 13.78, 1.54], [1.43, 4.85, 4.01], [4.63, 0.38, 0.27], [5.42, 3.65, 1.93], [9.8, 6.68, 9.48], [7.21, 6.85, 2.97], [12.75, 9.28, 9.75], [4.77, 5.13, 11.62], [7.21, 3.29, 10.19], [14.2, 13.29, 6.38], [10.48, 14.39, 5.27], [6.43, 0.59, 3.93], [3.96, 9.05, 3.21], [10.99, 2.29, 1.56], [2.08, 11.21, 4.83], [0.97, 7.15, 9.8], [11.11, 6.68, 3.39], [4.16, 3.08, 4.97], [3.65, 12.95, 5.21], [7.79, 14.21, 10.43], [14.39, 1.3, 3.43]], "Te": [[10.38, 8.62, 1.88], [7.56, 12.65, 3.34], [14.43, 4.21, 7.89], [13.56, 7.01, 8.11], [13.51, 2.51, 10.71], [13.48, 8.1, 0.44], [7.71, 10.75, 7.03], [9.07, 1.72, 9.42], [7.49, 2.64, 3.04], [10.8, 7.83, 5.67], [12.67, 0.53, 12.51], [2.5, 3.86, 11.69], [0.86, 8.23, 5.8]]}}, "density": {"method": "The volume that VASP's r²SCAN+rVV10 gave after the learned potential's quench.", "known_error": "It was about 4% under the measured density in 32 chalcogenide glasses and films.", "g_per_cm3": 3.93}, "thermal_conductivity": {"method": "Calculated by the harmonic theory of Allen and Feldman, in r²SCAN+rVV10 without spin, by our plane-wave PAW DFT code. That relaxed the cell's atoms again at its volume, to 0.003 eV/Å, and found its force constants by perturbation theory, at 300 eV and Γ. They were interpolated to 4×4×4 wavevectors. The long-ranged forces of the Born charges are left out in this cell, where the filled and empty levels at that k-point, which may be a defect's, lie within 0.5 eV, and the levels there are smeared by 0.05 eV. A mode's diffusivity sums its couplings to the others by the heat flux, and we gave that sum's delta function a Gaussian's standard deviation of 0.4 meV, which is four spacings of the lower half of the modes. The modes have Bose–Einstein statistics, and the structure is frozen at every temperature. Anharmonicity, the long free paths of sound waves, any electrons' heat and a film's interfaces are left out.", "known_error": "It usually reads low, and it failed its check on changes. For about 35 chalcogenide glasses and films at room temperature, it gave a median of about 0.75 of the measured value, and 0.6 to 1.15 for eight in ten. Most bulk selenides read about 0.7, as did Ge₂Sb₂Te₅, the best-measured film, while one laboratory's films and two Te-rich glasses mostly read high. It followed the changes among bulk Ge–Ga–Se glasses, but among like tellurides it did worse than assuming none. Other temperatures are unchecked, and many such glasses soften or crystallise below 600 K.", "at_300_k_w_per_m_k": 0.137, "along_x_y_and_z_at_300_k_w_per_m_k": [0.131, 0.143, 0.137], "by_temperature_w_per_m_k": {"100 K": 0.127, "150 K": 0.133, "200 K": 0.135, "250 K": 0.136, "300 K": 0.137, "400 K": 0.138, "500 K": 0.138, "600 K": 0.138}}, "run_times": ["r²SCAN+rVV10 relaxation, perturbation theory and Allen–Feldman sums in our DFT code (103 atoms): 1,029 s on 16 vCPUs (AMD EPYC)."]}